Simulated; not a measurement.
{"formula": "Zn2Pt2O7", "space_group": "Fd-3m", "property": "Bader charges", "method": {"name": "r²SCAN, with Bader's analysis of the density", "program": "our DFT code", "known_error": "In our tests on over 100 crystals, our DFT code's and VASP's mean charges of an element differed by 0.01 e in the median, and by about 0.3 e at most, in perchlorates, where our DFT code's match a calculation with all the electrons."}, "notes": ["Sites are numbered by element in the order of the structure's list, and are given only where an element's atoms differ by 0.05 e or more.", "A Bader charge is not an oxidation state: in a salt it's usually smaller, and in an alloy it also counts how the atoms share the space.", "Our own script averages the atoms' charges, and gives any maximum of the density on a bond between two like atoms of a non-metal or metalloid to those atoms.", "Electrons between the atoms, as in an electride, count as an atom's unless the density has a maximum there.", "The values leave out spin–orbit coupling.", "The remaining notes are on the crystal's structure and ground state.", "Without a U, r²SCAN can turn an insulating oxide or halide with moments into a metal.", "r²SCAN can give a metal moments that are too large, or that the real one lacks, and can choose the wrong order."], "values": {"mean_charges_e": {"Zn": 1.41, "Pt": 1.84, "O": -0.93}, "charges_of_unlike_sites_e": {"O1": -1.06, "O2": -0.9}, "mean_basin_volumes_Å3": {"Zn": 9.6, "Pt": 11.8, "O": 10.8}}, "structure": {"origin_choice": 2, "cell": {"a": 9.828}, "sites": [["Zn", "16c", 0, 0, 0], ["Pt", "16d", 0.5, 0.5, 0.5], ["O", "8a", 0.125, 0.125, 0.125], ["O", "48f", 0.4104, 0.125, 0.125]], "relaxed_in": "r²SCAN", "starting_structure": "a calculated one from the Alexandria database"}, "ground_state": {"method": "r²SCAN", "program": "our DFT code", "energy_above_hull_meV_per_atom": 126, "magnetic_order": "ferromagnetic"}, "notes_on_the_results": {"notes": ["The remaining notes are on the crystal's structure and ground state.", "Spin–orbit coupling takes the ground state's largest spin moment from 0.29 to 0.18 μB."]}, "run_times": {"this_property": ["Our DFT code, r²SCAN single point with Bader charges (22 atoms, 7×7×7 k-mesh, spin-polarised): 18 s on 16 vCPUs (AMD EPYC)."]}}